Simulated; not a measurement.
{"formula": "CrBr3", "space_group": "R-3", "property": "electric field gradients and quadrupole couplings", "method": {"name": "r²SCAN+U+rVV10 (U = 1 eV on Cr)", "program": "dft", "known_error": "In our tests on 74 crystals, none a known magnet or with a U, 83 quadrupole couplings lay typically 10% from the measured ones, but small ones can be far off, and in four salts with nearly degenerate d orbitals Fe's Mössbauer splittings were mostly 1.6 to 3 times too large."}, "notes": ["The gradients are for atoms at rest. Vzz is the tensor's principal value of largest size. A coupling is the size of eQVzz/h, for the isotope's tabulated quadrupole moment Q (Stone, IAEA, INDC(NDS)-0833, 2021).", "The gradients are those of the magnetic state, whose order, uneven filling of the orbitals or slight distortion can give a site a gradient or an asymmetry that the structure's symmetry forbids. Where it makes a site's atoms differ, the largest is given. An NQR line leaves out the hyperfine field of that order, which would split it.", "The remaining notes are on the crystal's structure and ground state.", "In our tests on five chlorides and bromides, the gap in r²SCAN with a U was up to 1.5 eV too narrow.", "r²SCAN+U+rVV10 can choose the wrong magnetic order, or give one to a crystal that really has none."], "structure": {"cell": {"a": 6.34, "c": 18.343}, "sites": [["Cr", "6c", 0, 0, 0.1664], ["Br", "18f", -0.0184, 0.3159, 0.0883]], "relaxed_in": "r²SCAN+U+rVV10 (U = 1 eV on Cr)", "starting_structure": "a measured one from the Crystallography Open Database"}, "values": {"sites": {"Cr": {"Vzz_1e21_V_per_m2": 0.196, "asymmetry": 0.0, "isotope": "53Cr", "quadrupole_coupling_size_MHz": 0.71, "highest_NQR_line_MHz": 0.355}, "Br": {"Vzz_1e21_V_per_m2": -28.4, "asymmetry": 0.27, "Vzz_axis": "at 90° to its shortest bond (to Cr)", "isotope": "79Br", "quadrupole_coupling_size_MHz": 212, "highest_NQR_line_MHz": 107}}}, "ground_state": {"method": "r²SCAN+U+rVV10", "program": "dft", "energy_above_hull_meV_per_atom": 0, "magnetic_order": "ferromagnetic"}, "notes_on_the_results": {"notes": ["By Löwdin's projections, Br's p orbital along the axis of Vzz holds 1.93 electrons, and the two across it 1.70 each on average. These counts move charge from anions to cations, so they compare only between sites with like neighbours, and to about 0.03 electron. In our tests such counts followed large changes of a gradient, but not always those of about 10%."]}, "run_times": {"this_property": ["r²SCAN+U+rVV10 single point with electric field gradients (8 atoms, 200 k-points, spin-polarised): 17 s on 16 vCPUs (AMD EPYC).", "r²SCAN+U+rVV10 single point (8 atoms, 200 k-points, spin-polarised): 19 s on 16 vCPUs (AMD EPYC).", "Together these used 9.6 vCPU-minutes."]}}